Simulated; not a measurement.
{"formula": "La4MgMo2O12", "space_group": "P-1", "property": "electronic permittivity and Born charges", "method": {"name": "HSE06 perturbation theory, with the ions held, on the structure from r²SCAN+U (U = 2.7 eV on Mo), in its magnetic order", "program": "dft", "known_error": "In our tests of HSE06 on 15 magnetic insulators, beside four in which it gave no value or didn't finish, the electronic permittivity was typically 6% from the measured one, and no crystal's mean error was much over 10%, except in two compounds of Eu, whose values were 20 and 51% too high, but no tested crystal had a moment on a 4d or 5d metal."}, "notes": ["The indices and the reflectance, at normal incidence, hold well below the gap and above the vibrations, and the polarisability is by Clausius and Mossotti's relation. A single permittivity is a mean over directions, and the single index and the reflectance follow from the mean electronic permittivity. The principal indices are listed lowest first, and the birefringence is their spread.", "Tensors have x along a and y in the plane of a and b, and a Born tensor is that of the atom at its site's listed position, with a row for each direction of the field. An element's sites are numbered in the structure's order.", "The structure's stability wasn't tested in HSE06.", "The remaining notes are on the crystal's structure and ground state.", "The gap in r²SCAN+U may be too narrow, but a U on Mo or W can also open a gap in a crystal that is really a metal.", "r²SCAN+U can choose the wrong magnetic order, or give one to a crystal that really has none.", "A U can give moments to a compound with one d electron that really has none, as it does the metal SrVO₃, and VO₂, whose ions really pair."], "structure": {"cell": {"a": 5.608, "b": 5.841, "c": 7.922, "alpha": 91.18, "beta": 91.96, "gamma": 90.88}, "sites": [["La", "2i", 0.0351, 0.5611, 0.2553], ["La", "2i", 0.4932, 0.0668, 0.263], ["Mg", "1a", 0, 0, 0], ["Mo", "1b", 0, 0, 0.5], ["Mo", "1e", 0.5, 0.5, 0], ["O", "2i", 0.0932, 0.0316, 0.7499], ["O", "2i", 0.1627, 0.277, 0.455], ["O", "2i", 0.215, 0.297, 0.0561], ["O", "2i", 0.294, 0.8288, 0.4511], ["O", "2i", 0.3021, 0.7843, 0.0582], ["O", "2i", 0.3904, 0.5226, 0.7755]], "relaxed_in": "r²SCAN+U (U = 2.7 eV on Mo)", "starting_structure": "a calculated one from the Materials Project"}, "values": {"electronic_permittivity": 4.44, "refractive_index": 2.11, "principal_refractive_indices": [2.079, 2.104, 2.138], "birefringence": 0.059, "reflectance_below_the_gap": 0.127, "electronic_polarisability_Å3_per_formula_unit": 33.1, "electronic_permittivity_tensor": [[4.44, 0.02, -0.09], [0.02, 4.46, -0.08], [-0.09, -0.08, 4.42]], "born_charges_e": [{"site": "La1", "mean": 4.26, "tensor": [[4.08, -0.13, -0.43], [-0.24, 4.61, 0.15], [0.21, 0.43, 4.09]]}, {"site": "La2", "mean": 4.17, "tensor": [[4.53, 0.35, -0.18], [0.2, 3.84, -0.33], [0.09, -0.69, 4.15]]}, {"site": "Mg", "mean": 2.52, "tensor": [[2.46, 0.19, 0.23], [-0.11, 2.6, -0.09], [-0.17, -0.12, 2.51]]}, {"site": "Mo1", "mean": 5.62, "tensor": [[5.5, 0.23, 0.02], [1.24, 6.06, -0.12], [-1.0, -0.52, 5.31]]}, {"site": "Mo2", "mean": 5.63, "tensor": [[5.56, -0.19, 0.8], [-0.45, 5.16, -0.51], [-0.29, -0.04, 6.17]]}, {"site": "O1", "mean": -2.54, "tensor": [[-2.44, 0.33, -0.5], [0.3, -2.05, -0.2], [-0.41, -0.2, -3.13]]}, {"site": "O2", "mean": -2.64, "tensor": [[-1.91, -0.55, 0.42], [-0.52, -3.77, 0.79], [0.48, 0.77, -2.23]]}, {"site": "O3", "mean": -2.51, "tensor": [[-2.93, -0.46, 0.31], [-0.4, -2.45, 0.27], [0.34, 0.18, -2.16]]}, {"site": "O4", "mean": -2.54, "tensor": [[-3.21, 0.04, 0.33], [0.04, -1.98, -0.24], [0.43, -0.13, -2.41]]}, {"site": "O5", "mean": -2.54, "tensor": [[-2.37, 0.52, 0.45], [0.52, -3.09, -0.49], [0.46, -0.49, -2.16]]}, {"site": "O6", "mean": -2.55, "tensor": [[-2.49, -0.2, -0.93], [-0.24, -2.02, 0.41], [-0.87, 0.48, -3.14]]}]}, "ground_state": {"method": "r²SCAN+U", "program": "dft", "energy_above_hull_meV_per_atom": 46, "magnetic_order": "antiferromagnetic"}, "run_times": {"this_property": ["HSE06 single point (38 atoms, 12 k-points, spin-polarised): 15 min on 16 vCPUs (AMD EPYC).", "HSE06 DFPT permittivity and Born charges with their ground state (38 atoms, 12 k-points, further k-points of its own for the field's response, spin-polarised): 31 min on 32 vCPUs (Intel Xeon).", "Together these used 20 vCPU-hours."]}}